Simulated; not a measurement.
{"formula": "Ag2Cr2VS6", "space_group": "C2/m", "property": "band gap", "method": {"name": "HSE06, without phonons or spin–orbit coupling", "program": "dft", "known_error": "In our tests on 44 magnetic insulators of 3d metals, HSE06 missed the measured gap, mostly an edge of absorption, by 0.7 eV on average, and was usually too wide."}, "notes": ["The least direct gap is taken within one spin.", "HSE06 can open a false gap in a magnetic chalcogenide, pnictide or intermetallic compound of V, Cr, Fe, Co or Ni that is really a metal, or make a real gap far too wide: in one of our tests three times the measured one.", "Coordinates of k are in the reciprocal axes of the conventional cell.", "The remaining notes are on the crystal's structure and ground state.", "r²SCAN can choose the wrong magnetic order, or give one to a crystal that really has none."], "caution": "The crystal's structure or ground state is in some doubt; see the notes after the results.", "values": {"band_gap_eV": 1.14, "gap_type": "between opposite spins", "valence_top_at": "zone-boundary point k = (1, 0, 0)", "conduction_bottom_at": "zone-boundary point k = (0, 0, 0.5)", "least_direct_gap_eV": 1.35, "least_direct_gap_at": "Γ"}, "structure": {"cell": {"a": 14.239, "b": 10.538, "c": 5.892, "beta": 87.05}, "sites": [["Ag", "4g", 0, 0.1762, 0], ["Ag", "4h", 0, 0.3508, 0.5], ["Cr", "8j", 0.2478, 0.1585, 0.7515], ["V", "4i", 0.2445, 0, 0.2914], ["S", "4i", 0.1441, 0, 0.6049], ["S", "4i", 0.3367, 0, 0.9172], ["S", "8j", 0.1594, 0.1702, 0.1047], ["S", "8j", 0.1586, 0.3338, 0.5971]], "relaxed_in": "r²SCAN", "starting_structure": "a calculated one from the Alexandria database"}, "ground_state": {"method": "r²SCAN", "program": "dft", "energy_above_hull_meV_per_atom": 46, "band_gap_eV": 0.52, "magnetic_order": "ferromagnetic", "kind_of_order_is_decided_in_this_method": false}, "notes_on_the_results": {"notes": ["The valence top is in the minority spin, and the conduction bottom in the other.", "The remaining notes are on the crystal's structure and ground state.", "The crystal's relaxation began in space group C2/m with 11 atoms in the primitive cell, and didn't keep that symmetry.", "The magnetic order is undecided, since an order that lay near or below parallel spins in rougher runs has no final run on this structure."]}, "run_times": {"this_property": ["HSE06 single point with band energies (22 atoms, 16 k-points, bands at 4 k-points, spin-polarised): 2.2 min on 16 vCPUs (Intel Xeon)."]}}